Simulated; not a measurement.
{"formula": "RbCu2VS4", "space_group": "Ama2", "property": "self-trapping of a carrier as a small polaron", "of": {"carrier": "hole"}, "method": {"name": "r²SCAN supercell at one k-point, searched from several distortions in PBEsol, with the carrier's self-interaction avoided by taking its energy from an orbital of the distorted, neutral cell and its forces from a run with a twentieth of it", "program": "VASP 6.6.1, with our DFT code for the permittivities", "known_error": "In 34 cases in oxides and halides, of which only three were free holes, it agreed with measurement on whether a carrier traps itself."}, "notes": ["A starting distortion around a single atom was calculated for Cu and S, and for no other element. A lower state may have been missed, since the starting structures covered two of the three sites of S.", "Only a few of the crystal's bonds and sites were distorted, so a trap elsewhere isn't ruled out.", "The remaining notes are on the crystal's structure and ground state.", "r²SCAN puts Cu's and Ag's filled d levels too high, so such a compound's gap is typically 0.6 to 1.1 eV too narrow, and can close."], "structure": {"cell": {"a": 7.404, "b": 18.397, "c": 5.391}, "sites": [["Rb", "4b", 0.25, 0.1826, 0], ["Cu", "4a", 0, 0, 0.2629], ["Cu", "4b", 0.25, 0.396, 0.2464], ["V", "4b", 0.25, 0.3934, 0.7468], ["S", "4b", 0.25, 0.2991, 0.5096], ["S", "4b", 0.25, 0.4927, 0.5137], ["S", "8c", 0.0095, 0.3942, 0.9814]], "relaxed_in": "r²SCAN", "starting_structure": "a measured one from the Crystallography Open Database"}, "values": {"trapping_energy_eV": 0.0}, "ground_state": {"method": "r²SCAN", "program": "our DFT code", "energy_above_hull_meV_per_atom": 0, "magnetic_order": "none"}, "notes_on_the_results": {"notes": ["The supercell has 64 atoms, and its images lie 12.1 Å apart. In that cell, at one mean-value k-point, away from Γ, VASP relaxed eight starting distortions with PBEsol, in which none bound the hole, and then the likeliest of them with r²SCAN. In r²SCAN, at that k-point, the undistorted cell's highest filled orbital is 56% on Cu and 40% on S, counting only what lies within spheres about the atoms.", "No self-trapped hole was found. From the likeliest starting structure it spread too far to count as localised in both functionals, even when the forces that it exerts on the atoms were artificially increased. So the trapping energy is given as 0. A large polaron, wider than the cell, isn't ruled out."]}, "run_times": {"this_property": ["Our DFT code, r²SCAN single point (16 atoms, 36 k-points): 36 s on 4 vCPUs (Intel Xeon Platinum 8259CL).", "Our DFT code, r²SCAN DFPT Γ-point phonons, permittivity and Born charges with their ground state (16 atoms, 72 k-points, further k-points of its own for the field's response): 4.0 min on 4 vCPUs (AMD EPYC 9R45).", "pydefect, finite-size charge corrections, 2 runs: 3 s each on 4 vCPUs (AMD EPYC)."]}}